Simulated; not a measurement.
{"formula": "InMoO4F", "space_group": "C2/m", "property": "large polarons", "method": {"name": "r²SCAN, by Fröhlich's model and Feynman's solution of it, from the band masses, the Born charges and the vibrations at Γ", "program": "dft", "known_error": "In our tests on six simple semiconductors and halides, the electrons' coupling lay within 20% of the value that follows from measurements in five (listed by Devreese, arXiv:cond-mat/0004497) and was half of it in CuCl (whose measured phonon we took from memory), and holes, edges of d or f bands and compounds of Pb, Bi or Po weren't tested."}, "notes": ["Spin–orbit coupling is left out. Where an edge is made of the levels of In, other than s levels, it can change that carrier's mass severalfold, and the other values change with the mass.", "Masses are in electron masses, at the polar phonons' energy from each band edge, and α is the Fröhlich coupling. The model leaves out short-range forces, which can trap a carrier whatever its α.", "Here k is in the reciprocal vectors of the cell that is given.", "The remaining notes are on the crystal's structure and ground state.", "In a wide-gap oxide of Ti, V, Nb, Ta, Mo or W, the gap in r²SCAN is typically 0 to 15% below the measured edge of absorption, by our tests."], "caution": "Some of these results are doubtful; see the notes after them.", "structure": {"cell": {"a": 9.12, "b": 7.111, "c": 8.346, "beta": 118.08}, "sites": [["In", "4i", 0.1782, 0, 0.1925], ["Mo", "4i", 0.3617, 0, 0.7035], ["O", "4i", 0.2234, 0, 0.468], ["O", "4i", 0.4331, 0, 0.2636], ["O", "8j", 0.1721, 0.2986, 0.1957], ["F", "4i", 0.0833, 0, 0.9089]], "relaxed_in": "r²SCAN", "starting_structure": "a calculated one from the Alexandria database"}, "values": {"electron_frohlich_coupling": 4.92, "electron_polaron_binding_meV": 299, "electron_polaron_mass_m_e": null, "hole_frohlich_coupling": null, "hole_polaron_binding_meV": null, "hole_polaron_mass_m_e": null, "mean_longitudinal_polar_phonon_meV": 56}, "ground_state": {"method": "r²SCAN", "program": "dft", "energy_above_hull_meV_per_atom": 11, "magnetic_order": "none"}, "notes_on_the_results": {"notes": ["ε∞ is 2.91 and ε₀ is 5.99, and 1/ε∞ − 1/ε₀, as a mean over directions, is 0.175. The longitudinal polar modes that screen most lie between 25 and 123 meV. One mean stands for them only roughly.", "Electrons, at a point near k = (0.7, 0, −0.04): the conductivity mass is 3.2, and α uses ⟨√m⟩² = 3.0. Summed over the polar modes, α is 4.92, and with a mean phonon of 56 meV the length √(ħ/2mω) is 4.8 Å. The polaron is bound by 299 meV, and its mass is 14. With the band's anisotropy, the coupling adds to the polaron's mass, to first order, as α = 5.54 would in a round band. By direction and band, the masses run from about 1.6 to 6.1 or more, so one mass stands for them only roughly. The polaron's mass counts as no value, since at so strong a coupling it rises steeply with any error in α, and the carrier may trap itself.", "Holes, at Γ: the conductivity mass is 6.1, and α uses ⟨√m⟩² = 6.9, over 2 bands. Summed over the polar modes, α is 7.52, and with a mean phonon of 56 meV the length √(ħ/2mω) is 3.1 Å. The polaron is bound by 502 meV, and its mass is 200. With the band's anisotropy, the coupling adds to the polaron's mass, to first order, as α = 9.27 would in a round band. The bands' mixing, which is left out, would make the polaron heavier. By direction and band, the masses run from about 1.9 to 110 or more, so one mass stands for them only roughly. The polaron's binding and mass are unsure, since so strongly coupled a carrier may well trap itself and hop, which a large polaron's model doesn't describe. Many carriers would lie further from the edge than the band was followed, so the conductivity mass and the polaron's mass are rough. None of these numbers for the holes counts as a value, since in some directions their band turns back short of the energy at which its mass is fitted, so that the fitted masses jump from one direction to the next, and since in r²SCAN another valley at the zone-boundary point k = (0, 0, 0.5), or a flat stretch of the band, lies within 0.05 eV of their edge, and the model leaves that out.", "Each band within 0.12 eV of an edge is calculated out to 0.4 Å⁻¹ from it, and interpolated smoothly between the calculated directions. The conductivity mass is from the carriers' mean squared speed in those bands, by Boltzmann's weights. Their kT is set to two fifths of the phonons' energy, so that a parabolic band's current would be carried at that energy.", "For the coupling and the range of masses, a band is taken as a parabola in each direction, which understates α and the polaron's mass where it flattens further out. Where it doesn't reach the phonons' energy, the parabola is fitted where it comes nearest to that, and is rough. In the coupling, a split-off band counts by its Boltzmann factor at 300 K, or is left out if it's over 0.04 eV away and flat in some direction. A polaron's mass is the conductivity mass times the factor that Feynman's whole solution gives for the ellipsoid that best fits its band.", "The lowest vibration at Γ, at 11 cm⁻¹, is too near zero to tell whether the crystal would distort."]}, "run_times": {"this_property": ["r²SCAN DFPT Γ-point phonons, permittivity and Born charges with their ground state (14 atoms, 45 k-points, further k-points of its own for the field's response): 29 s on 16 vCPUs (Intel Xeon).", "r²SCAN single point with band energies, 2 runs (14 atoms, 45 k-points): 12 s (bands at 105 k-points) and 17 s (bands at 197 k-points) on 16 vCPUs (Intel Xeon).", "r²SCAN single point with band energies, 3 runs (14 atoms, 45 k-points): from 8 s (bands at 1 k-point) to 11 s (bands at 20 k-points) on 4 vCPUs (Intel Xeon), summing to 29 s.", "Together these used 17 vCPU-minutes."]}}